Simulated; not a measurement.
{"formula": "Sr2CoCuN", "space_group": "P4/mmm", "property": "optical response and colour of a metal", "method": {"name": "r²SCAN", "program": "dft", "known_error": "In our tests on 21 metals, its reflectance near 633 nm missed the measured one by 4 percentage points in the median, but by 19 to 28 in copper, TiN and AuAl₂, and in an earlier test by 38 in VN."}, "notes": ["The spectrum is that of independent particles, without local fields or spin–orbit coupling. The free electrons' damping isn't calculated, but taken as 0.1 eV. The transitions between bands are smeared by 0.1 eV, and their lifetimes, which would smooth peaks and dips, are left out.", "A reflectance is a flat surface's at normal incidence, and the colour is that of its mirror reflection in daylight. They and ε are means over polarisations. The film is free-standing and has that mean ε, and the sunlight is AM1.5G. The sphere is far smaller than the wavelength, and a value for a range is a mean over photon energy.", "r²SCAN puts the filled d bands of Cu too high, so any transitions from them begin too low, in a true metal by some tenths of an eV. These are the figures of the magnetic order that is given, and can change much with that order. The plasma energy and colour can be far off if the moments are false.", "The lowest plasmon is taken as the first energy at which ε₁ rises through zero with an ε₂ under 2, or under 5 if that zero is sharp.", "The remaining notes are on the crystal's structure and ground state.", "r²SCAN can give a metal moments that are too large, or that the real one lacks, and can choose the wrong order.", "r²SCAN puts the magnetic metals Cr, Fe and Co too low in energy beside many of their compounds, so this crystal's energy above the hull may be too high."], "structure": {"cell": {"a": 5.358, "c": 3.553}, "sites": [["Sr", "2e", 0, 0.5, 0.5], ["Co", "1a", 0, 0, 0], ["Cu", "1c", 0.5, 0.5, 0], ["N", "1b", 0, 0, 0.5]], "relaxed_in": "r²SCAN", "starting_structure": "a calculated one from the Alexandria database"}, "values": {"unscreened_plasma_energy_of_free_electrons_eV": 3.29, "least_unscreened_plasma_energy_over_polarisations_eV": 3.14, "polarisation_of_plasmon_and_onset": "none, as they are those of the mean ε", "lowest_plasmon_eV": null, "interband_onset_eV": null, "reflectance_percent": {"450 nm": 43, "550 nm": 43, "633 nm": 40, "650 nm": 40}, "permittivity_at_633_nm": {"ε1": 2.0, "ε2": 12}, "interband_ε2": {"0.5 eV": 25, "0.75 eV": 13, "1 eV": 16, "1.25 eV": 18, "1.5 eV": 10, "2 eV": 12, "3 eV": 8.6, "5 eV": 3.6}, "colour_CIELAB": {"L*": 72, "a*": -4, "b*": 0, "C*": 4}, "sunlight_absorbed_by_an_opaque_piece_percent": 53, "daylight_through_a_10_nm_film_percent": 36, "width_of_hyperbolic_range_eV": 0.0, "absorption_of_a_small_sphere_in_water_um2_per_um3": {"400 to 700 nm": 22, "700 to 1350 nm": 10}, "mean_interband_ε2_from_800_to_2500_nm": 16}, "ground_state": {"method": "r²SCAN", "program": "dft", "energy_above_hull_meV_per_atom": 105, "magnetic_order": "antiferromagnetic"}, "notes_on_the_results": {"notes": ["The free electrons' plasma energy is 3.29 eV (3.4 across c and 3.1 along c). The mean ε₁ first rises through zero at 0.88 eV, but with an ε₂ of 15 that is too damped to count as a plasmon. The mean ε has no plasmon up to 24 eV.", "Up to 8 eV, the mean ε₂ of the transitions between bands has a local peak of 18 at 1.2 eV. It is already over 1 at 0.3 eV, the lowest energy that is looked at, so no onset is given.", "At 633 nm, by axis, ε is 3.4 + 8.4i across c and −0.74 + 19i along c. Depending on the polarisation, it reflects 34% across c and 54% along c, a contrast of 20 points.", "Between 0.5 and 5 eV, a small sphere of it in water absorbs with its most prominent peak at 1.49 eV, where its cross-section for each volume is 16 μm² per μm³ and ε is −1.1 + 7.3i for the polarisation that absorbs most. By 5 eV that cross-section has risen further, to 92. The sphere's plasmon needs ε₁ near −3.5 and a small ε₂.", "From 1.94 eV to 2.75 eV, ε₁ is negative for one polarisation and positive for another, and that is the widest of several such stretches. But to count as hyperbolic it has to be larger in size than ε₂ in both, and no such range is 0.05 eV wide. Within that stretch it comes nearest at 2.12 eV, where ε is 4.8 + 9.8i across c and −3.0 + 15i along c."]}, "run_times": {"this_property": ["r²SCAN single point with independent-particle optics (10 atoms, 512 k-points, 151 bands, k·p interpolation between the k-points, spin-polarised): 74 s on 16 vCPUs (AMD EPYC)."]}}